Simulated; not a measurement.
{"formula": "La2Cu3Au", "space_group": "Fmmm", "property": "optical response and colour of a metal", "method": {"name": "r²SCAN", "program": "dft", "known_error": "In our tests on 21 metals, its reflectance near 633 nm missed the measured one by 4 percentage points in the median, but by 19 to 28 in copper, TiN and AuAl₂, and in an earlier test by 38 in VN."}, "notes": ["The spectrum is that of independent particles, without local fields or spin–orbit coupling. The free electrons' damping isn't calculated, but taken as 0.1 eV. The transitions between bands are smeared by 0.1 eV, and their lifetimes, which would smooth peaks and dips, are left out.", "A reflectance is a flat surface's at normal incidence, and the colour is that of its mirror reflection in daylight. They and ε are means over polarisations. The film is free-standing and has that mean ε, and the sunlight is AM1.5G. The sphere is far smaller than the wavelength, and a value for a range is a mean over photon energy. The dip is the lowest clear local minimum from 390 to 750 nm, and its place is only rough.", "r²SCAN puts the filled d bands of Cu too high, so any transitions from them begin too low, in a true metal by some tenths of an eV. r²SCAN misplaces the f levels of La, so the transitions from or to them are unreliable.", "The lowest plasmon is taken as the first energy at which ε₁ rises through zero with an ε₂ under 2, or under 5 if that zero is sharp. The strongest peak of energy loss can lie far higher. Over 8 eV ε₁ often grazes zero, so the plasmon can be many eV wide, and another zero could have counted. Its energy hasn't been tested against measurement."], "structure": {"cell": {"a": 7.75, "b": 8.803, "c": 15.251}, "sites": [["La", "8f", 0.25, 0.25, 0.25], ["La", "8g", 0.2487, 0, 0], ["Cu", "8i", 0, 0, 0.1612], ["Cu", "16m", 0, 0.2413, 0.0806], ["Au", "8i", 0, 0, 0.333]], "relaxed_in": "r²SCAN", "starting_structure": "a calculated one from the Alexandria database"}, "values": {"unscreened_plasma_energy_of_free_electrons_eV": 4.69, "least_unscreened_plasma_energy_over_polarisations_eV": 4.02, "polarisation_of_plasmon_and_onset": "along c", "lowest_plasmon_eV": 11.62, "interband_onset_eV": null, "reflectance_percent": {"450 nm": 45, "550 nm": 52, "633 nm": 76, "650 nm": 77}, "permittivity_at_633_nm": {"ε1": -11, "ε2": 6.7}, "dip_in_reflectance": {"wavelength_nm": 500, "reflectance_percent": 38}, "interband_ε2": {"0.5 eV": 53, "0.75 eV": 49, "1 eV": 48, "1.25 eV": 40, "1.5 eV": 19, "2 eV": 6.0, "3 eV": 8.6, "5 eV": 5.0}, "plasmonic_quality_−ε1/ε2_at_633_nm": 1.7, "colour_CIELAB": {"L*": 79, "a*": 17, "b*": 13, "C*": 21}, "sunlight_absorbed_by_an_opaque_piece_percent": 33, "daylight_through_a_10_nm_film_percent": 51, "width_of_hyperbolic_range_eV": 0.0, "absorption_of_a_small_sphere_in_water_um2_per_um3": {"400 to 700 nm": 28, "700 to 1350 nm": 3.3}, "mean_interband_ε2_from_800_to_2500_nm": 42}, "ground_state": {"method": "r²SCAN", "program": "dft", "energy_above_hull_meV_per_atom": 12, "magnetic_order": "none"}, "notes_on_the_results": {"notes": ["The free electrons' plasma energy is 4.69 eV (4.0 along a, 4.9 along b and 5.1 along c). The plasmon is given for light polarised along c, where the crystal conducts best. That polarisation's ε₁ first rises through zero at 5.58 eV, but with an ε₂ of 3.6 that is too damped to count as a plasmon. With such a loss a zero counts only if its width is under a fifth of its energy, and this one's width is 2.42 eV. The lowest zero that is sharp, or has little loss, is the plasmon at 11.62 eV.", "Up to 8 eV, the mean ε₂ of the transitions between bands has local peaks of 9.8 at 2.8 eV and 6.1 at 6.2 eV. For light polarised along c, the ε₂ of the transitions between bands is already over 1 at 0.3 eV, the lowest energy that is looked at, so no onset is given. A clear window, in which it stays under 1 just above the plasmon, is looked for only where the plasmon lies under 5 eV.", "At 633 nm, depending on the polarisation, it reflects 71% along a, 78% along b and 78% along c, a contrast of 7 points.", "Between 0.5 and 5 eV, a small sphere of it in water absorbs with its most prominent peak at 2.26 eV, where its cross-section for each volume is 43 μm² per μm³ and ε is −2.6 + 5.1i for the polarisation that absorbs most. By 5 eV that cross-section has risen further, to 83. The sphere's plasmon needs ε₁ near −3.5 and a small ε₂.", "From 4.75 eV to 6.23 eV, ε₁ is negative for one polarisation and positive for another, and that is the widest of several such stretches. But to count as hyperbolic it has to be larger in size than ε₂ in both, and no such range is 0.05 eV wide. Within that stretch it comes nearest at 6.00 eV, where ε is −2.5 + 5.0i along a, 1.6 + 4.7i along b and 1.8 + 4.7i along c."]}, "run_times": {"this_property": ["r²SCAN single point with independent-particle optics (12 atoms, 256 k-points, 222 bands, k·p interpolation between the k-points): 5.9 min on 4 vCPUs (AMD EPYC)."]}}